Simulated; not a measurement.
{"formula": "La2MgCSb", "space_group": "P4/mmm", "property": "optical response and colour of a metal", "method": {"name": "r²SCAN", "program": "dft", "known_error": "In our tests on 21 metals, its reflectance near 633 nm missed the measured one by 4 percentage points in the median, but by 19 to 28 in copper, TiN and AuAl₂, and in an earlier test by 38 in VN."}, "notes": ["The spectrum is that of independent particles, without local fields or spin–orbit coupling. The free electrons' damping isn't calculated, but taken as 0.1 eV. The transitions between bands are smeared by 0.1 eV, and their lifetimes, which would smooth peaks and dips, are left out.", "A reflectance is a flat surface's at normal incidence, and the colour is that of its mirror reflection in daylight. They and ε are means over polarisations. The film is free-standing and has that mean ε, and the sunlight is AM1.5G. The sphere is far smaller than the wavelength, and a value for a range is a mean over photon energy. The dip is the lowest clear local minimum from 390 to 750 nm, and its place is only rough.", "r²SCAN misplaces the f levels of La, so the transitions from or to them are unreliable.", "The lowest plasmon is taken as the first energy at which ε₁ rises through zero with an ε₂ under 2, or under 5 if that zero is sharp. The strongest peak of energy loss can lie far higher. Over 8 eV ε₁ often grazes zero, so the plasmon can be many eV wide, and another zero could have counted. Its energy hasn't been tested against measurement."], "structure": {"cell": {"a": 5.313, "c": 4.407}, "sites": [["La", "2e", 0, 0.5, 0.5], ["Mg", "1a", 0, 0, 0], ["C", "1b", 0, 0, 0.5], ["Sb", "1c", 0.5, 0.5, 0]], "relaxed_in": "r²SCAN", "starting_structure": "a calculated one from the Alexandria database"}, "values": {"unscreened_plasma_energy_of_free_electrons_eV": 3.48, "least_unscreened_plasma_energy_over_polarisations_eV": 3.11, "polarisation_of_plasmon_and_onset": "along c", "lowest_plasmon_eV": 10.9, "interband_onset_eV": null, "reflectance_percent": {"450 nm": 37, "550 nm": 36, "633 nm": 32, "650 nm": 31}, "permittivity_at_633_nm": {"ε1": 7.8, "ε2": 7.6}, "dip_in_reflectance": {"wavelength_nm": 690, "reflectance_percent": 30}, "interband_ε2": {"0.5 eV": 8.5, "0.75 eV": 7.6, "1 eV": 11, "1.25 eV": 13, "1.5 eV": 11, "2 eV": 7.8, "3 eV": 10, "5 eV": 9.0}, "colour_CIELAB": {"L*": 66, "a*": -3, "b*": -3, "C*": 4}, "sunlight_absorbed_by_an_opaque_piece_percent": 59, "daylight_through_a_10_nm_film_percent": 40, "width_of_hyperbolic_range_eV": 0.0, "absorption_of_a_small_sphere_in_water_um2_per_um3": {"400 to 700 nm": 11, "700 to 1350 nm": 9.7}, "mean_interband_ε2_from_800_to_2500_nm": 10}, "ground_state": {"method": "r²SCAN", "program": "dft", "energy_above_hull_meV_per_atom": 114, "magnetic_order": "none"}, "notes_on_the_results": {"notes": ["The free electrons' plasma energy is 3.48 eV (3.1 across c and 4.1 along c). The plasmon is given for light polarised along c, where the crystal conducts best. That polarisation's ε₁ first rises through zero at 1.21 eV, but with an ε₂ of 5.5 that is too damped to count as a plasmon. The lowest zero that is sharp, or has little loss, is the plasmon at 10.90 eV.", "Up to 8 eV, the mean ε₂ of the transitions between bands has local peaks of 13 at 1.2 eV and 15 at 3.5 eV. For light polarised along c, the ε₂ of the transitions between bands is already over 1 at 0.3 eV, the lowest energy that is looked at, so no onset is given. A clear window, in which it stays under 1 just above the plasmon, is looked for only where the plasmon lies under 5 eV.", "At 633 nm, depending on the polarisation, it reflects 33% across c and 30% along c, a contrast of 4 points by the unrounded values.", "Between 0.5 and 5 eV, a small sphere of it in water absorbs with its most prominent peak at 1.64 eV, where its cross-section for each volume is 11 μm² per μm³ and ε is 2.7 + 10i for the polarisation that absorbs most. By 5 eV that cross-section has risen further, to 60. The sphere's plasmon needs ε₁ near −3.5 and a small ε₂.", "From 0.69 eV to 1.21 eV, ε₁ is negative for one polarisation and positive for another, and that is the widest of several such stretches. But to count as hyperbolic it has to be larger in size than ε₂ in both, and no such range is 0.05 eV wide. Within that stretch it comes nearest at 0.96 eV, where ε is 9.7 + 15i across c and −4.9 + 4.9i along c."]}, "run_times": {"this_property": ["r²SCAN single point with independent-particle optics (5 atoms, 448 k-points, 112-point k-mesh for the optics, 88 bands, k·p interpolation between the k-points): 48 s on 4 vCPUs (Intel Xeon)."]}}